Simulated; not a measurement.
{"material": "amorphous SiO₂/largely crystalline HfO₂ with an oxide layer of 75% Ge and 25% B", "family": "dipole layers between amorphous silica and largely crystalline hafnia", "design": {"dopant": "Ge", "codopant": "B", "share": 25}, "added_cations_1e14_per_cm2": {"B": 1.81, "Ge": 5.44}, "method": "Learned potentials made this structure. NEP89 quenched the two films, and PET-MAD relaxed them, and then, with every mass set to 25 u, melted the middle of the stack at 5000 K, held it at 3200 K for 4.5 ps, cooled it to 1400 K in 9 ps and then to 100 K, and relaxed it. r²SCAN at 500 eV (PAW, Γ point, dipole correction) then relaxed it for up to 12 steps, towards 0.12 eV/Å. Atoms tagged 0 stayed where the potentials put them, and those tagged 2 moved as one body. The undoped stacks' and crystalline oxides' values were calculated beforehand in the DFT code, with the same PAW files. A threshold shift is the vacuum step of a blank, which is the same stack with a layer of HfO₂, less this stack's.", "check_against_measurements": "This method missed its check: for six elements, differences between mean shifts were 0.32 V off, where 0.25 was allowed and predicting no change gives 0.44. That supports a large change's direction, and not its size. The other quantities are unchecked. No measured shift was compared for B. No measured shift was compared for Ge.", "limits": "There is no silicon channel, gate metal or fixed charge, and the layer was put at the interface by hand. The potentials have no explicit long-range electrostatics. PET-MAD's energies favour large dipoles more than r²SCAN's do, so it probably exaggerates differences between layers. The slab's free faces can set its gap. The melt's height is fixed by an assumed volume for each oxide, which the added thickness mostly repeats.", "note": "This is one small glass. Its step scatters from glass to glass by 0.6 to 1.2 V, depending on the layer, so only the mean of many is a prediction. A state's shares are as the DFT code divides it among the atoms, and another division would give other shares.", "zero_of_the_shifts": "The blank only adds HfO₂ to HfO₂, which should shift nothing, yet its vacuum step lies 0.26 ± 0.05 V from that of the stack with no layer, for an unknown cause. So the zero of these shifts is unsure by about that much, and those from the blank were mostly more negative than the measured ones. This layer's mean shift is negative from the blank and positive from the stack with no layer, so the calculation doesn't show which way it moves a threshold.", "threshold_shift_of_all_cells_V": {"mean": -0.161, "standard_error": 0.087, "cells": 124, "mean_from_the_stack_with_no_layer": 0.099}, "r2SCAN": {"vacuum_step_hafnia_less_silica_eV": -1.185, "slab_gap_eV": 3.852, "highest_filled_state_shares": {"O": 0.95, "Si": 0.0, "Hf": 0.05, "Ge": 0.0, "B": 0.0}, "lowest_empty_state_shares": {"O": 0.59, "Si": 0.02, "Hf": 0.14, "Ge": 0.24, "B": 0.01}, "threshold_shift_V": -0.495, "largest_force_left_eV_per_angstrom": 0.666, "dopants": {"B": {"effective_coordination_number": 2.98, "oxygen_bond_angstrom": 1.373, "share_of_its_oxygens_on_Si": 0.17, "share_of_its_oxygens_on_Hf": 0.33}, "Ge": {"effective_coordination_number": 3.96, "oxygen_bond_angstrom": 1.755, "share_of_its_oxygens_on_Si": 0.2, "share_of_its_oxygens_on_Hf": 0.5}}, "Si_O_Si_bridges": 44, "oxygens_on_one_Si": 8, "O_O_bonds": 0}, "structure_from_the_learned_potentials": {"cell_angstrom": [10.5, 10.5, 29.0], "elements": "O O Si O O Si O Si Si O O O Si O O O O O O O O O O Si O O O O O Si Si O Si Si O O O O Si O O O O Si Si O Si Si Si O O Si Si O Si O O O Si O O O Si O Si O O Si O O O Si O O Hf O O O Hf O Hf O O O O O O Hf O O Hf O O O O O Hf O Hf O Hf O Hf O Hf Hf O Hf Hf Hf O Hf O O Hf O O Hf O Hf O Hf O O O O O O O O Hf Hf O Hf O O O O Hf O Hf O O O O Ge O B O O O Ge Ge O O O O O O O B O Ge O Ge O Ge", "tags": "10111001000001111011110001100110010111100010001010000010110100100001101012122121121112211211112112221122221222212121212211221221111211122221121211111111111111111111111", "positions_angstrom": [[6.452, 7.475, 10.937], [4.267, 9.809, 8.691], [2.535, 2.81, 10.369], [8.717, 0.067, 16.318], [1.65, 2.651, 11.743], [1.011, 0.326, 6.644], [6.202, 9.382, 6.771], [7.777, 10.233, 12.167], [4.406, 6.244, 7.113], [1.91, 1.123, 5.542], [3.037, 5.492, 7.503], [6.726, 3.792, 5.083], [10.164, 8.204, 6.531], [0.997, 6.593, 10.108], [8.669, 9.979, 13.473], [1.735, 0.069, 12.537], [10.342, 1.131, 10.91], [7.624, 4.59, 7.501], [2.353, 9.325, 10.326], [5.021, 9.632, 14.839], [3.862, 3.565, 10.899], [2.885, 1.33, 9.831], [8.337, 10.475, 7.761], [10.288, 6.881, 9.073], [7.386, 8.302, 8.81], [1.86, 3.772, 9.243], [8.385, 9.211, 11.079], [5.408, 3.419, 7.365], [9.9, 5.67, 8.067], [2.4, 9.225, 11.93], [5.254, 9.039, 13.362], [10.489, 1.35, 7.349], [3.357, 1.663, 6.069], [1.183, 6.515, 11.715], [8.288, 2.269, 6.43], [10.444, 5.98, 12.666], [4.977, 5.642, 11.938], [2.406, 5.526, 11.965], [7.831, 7.952, 10.274], [9.252, 4.658, 5.579], [2.946, 2.609, 7.35], [0.332, 9.541, 5.918], [3.863, 8.975, 12.536], [2.288, 4.052, 7.679], [7.985, 3.82, 6.111], [8.599, 2.178, 9.065], [8.975, 1.96, 10.622], [4.647, 9.438, 7.15], [2.83, 10.352, 9.184], [0.233, 6.815, 5.896], [1.908, 10.267, 7.868], [6.268, 4.406, 8.354], [8.918, 1.454, 7.668], [4.84, 5.424, 5.747], [3.752, 4.646, 12.095], [10.433, 8.205, 8.145], [1.467, 7.978, 12.333], [6.555, 4.05, 9.905], [7.622, 9.087, 7.425], [9.04, 6.906, 10.128], [4.16, 0.255, 6.297], [5.475, 5.844, 8.321], [0.797, 1.36, 12.221], [4.175, 7.852, 6.903], [10.364, 5.351, 6.535], [8.543, 8.26, 6.372], [1.026, 4.237, 6.677], [6.222, 6.579, 12.242], [7.54, 5.636, 12.328], [4.233, 2.712, 5.153], [7.823, 1.168, 11.423], [5.255, 3.833, 5.768], [4.223, 5.085, 16.291], [6.674, 0.774, 23.857], [9.365, 3.698, 18.617], [6.677, 4.273, 23.866], [1.422, 0.772, 23.857], [9.06, 3.138, 16.662], [2.718, 9.514, 23.488], [5.765, 2.798, 17.939], [6.612, 5.947, 19.889], [9.444, 2.521, 22.098], [2.834, 2.634, 15.975], [0.571, 2.524, 18.269], [8.362, 1.925, 19.016], [9.115, 7.773, 23.909], [6.722, 6.02, 21.905], [2.372, 1.166, 17.174], [5.416, 4.283, 20.273], [6.718, 9.523, 21.9], [1.068, 6.009, 19.387], [0.542, 0.848, 20.291], [3.09, 9.349, 19.387], [6.414, 9.323, 18.268], [6.723, 2.53, 21.903], [2.478, 4.651, 19.373], [2.793, 4.353, 15.207], [1.47, 6.018, 21.905], [2.72, 2.517, 23.491], [6.674, 7.775, 23.858], [9.684, 0.839, 17.845], [0.583, 3.988, 14.689], [7.97, 9.52, 23.483], [4.19, 9.516, 22.098], [0.056, 0.771, 22.383], [7.971, 2.519, 23.487], [8.043, 7.216, 19.394], [7.971, 6.02, 23.49], [2.719, 6.015, 23.492], [0.056, 7.77, 22.384], [3.864, 7.767, 23.915], [5.001, 9.489, 19.646], [3.868, 4.266, 23.917], [8.575, 7.994, 16.871], [5.305, 7.768, 22.387], [0.434, 7.727, 20.261], [4.193, 6.018, 22.104], [5.892, 4.137, 16.596], [1.422, 7.767, 23.86], [0.059, 4.271, 22.387], [7.16, 5.533, 17.349], [1.153, 9.533, 19.695], [9.115, 0.768, 23.908], [9.442, 9.522, 22.092], [3.671, 10.31, 16.635], [3.863, 0.762, 23.91], [1.473, 2.527, 21.904], [5.368, 7.601, 20.251], [3.081, 1.714, 18.892], [5.499, 0.84, 20.264], [6.514, 2.575, 19.741], [5.31, 4.27, 22.391], [1.544, 6.191, 15.188], [1.806, 2.816, 19.856], [9.274, 9.72, 18.999], [4.195, 2.52, 22.104], [1.469, 9.518, 21.901], [9.118, 4.269, 23.911], [5.304, 0.768, 22.385], [0.096, 4.278, 20.191], [9.977, 10.229, 14.883], [1.426, 4.27, 23.865], [1.633, 7.238, 17.826], [9.443, 6.02, 22.101], [3.696, 3.996, 13.554], [1.795, 7.719, 16.179], [5.927, 7.55, 13.498], [7.187, 3.141, 13.909], [10.487, 1.484, 13.614], [6.225, 10.012, 12.535], [8.556, 3.053, 13.977], [8.021, 8.672, 18.431], [9.882, 2.719, 15.115], [9.042, 5.922, 15.196], [0.638, 8.705, 15.343], [0.979, 10.276, 17.788], [3.41, 8.139, 15.674], [9.968, 5.585, 17.934], [6.408, 3.217, 15.004], [9.017, 3.488, 11.18], [4.034, 9.374, 15.744], [0.339, 1.375, 15.955], [0.024, 5.657, 14.358], [7.839, 4.325, 19.729], [7.409, 4.113, 11.447], [6.564, 3.202, 12.68], [8.697, 6.284, 16.894]]}, "structure_after_r2SCAN": {"cell_angstrom": [10.5, 10.5, 29.0], "elements": "O O Si O O Si O Si Si O O O Si O O O O O O O O O O Si O O O O O Si Si O Si Si O O O O Si O O O O Si Si O Si Si Si O O Si Si O Si O O O Si O O O Si O Si O O Si O O O Si O O Hf O O O Hf O Hf O O O O O O Hf O O Hf O O O O O Hf O Hf O Hf O Hf O Hf Hf O Hf Hf Hf O Hf O O Hf O O Hf O Hf O Hf O O O O O O O O Hf Hf O Hf O O O O Hf O Hf O O O O Ge O B O O O Ge Ge O O O O O O O B O Ge O Ge O Ge", "tags": "10111001000001111011110001100110010111100010001010000010110100100001101012122121121112211211112112221122221222212121212211221221111211122221121211111111111111111111111", "positions_angstrom": [[6.391, 7.288, 10.887], [4.267, 9.809, 8.691], [2.451, 2.827, 10.382], [8.231, 0.729, 16.435], [1.481, 2.674, 11.678], [1.011, 0.326, 6.644], [6.202, 9.382, 6.771], [7.519, 10.252, 12.166], [4.406, 6.244, 7.113], [1.91, 1.123, 5.542], [3.037, 5.492, 7.503], [6.726, 3.792, 5.083], [10.164, 8.204, 6.531], [0.98, 6.571, 10.124], [8.252, 10.183, 13.587], [1.883, 0.188, 12.424], [10.237, 1.051, 10.938], [7.624, 4.59, 7.501], [2.347, 9.316, 10.278], [4.718, 9.811, 14.757], [3.688, 3.694, 10.974], [2.901, 1.362, 9.837], [8.337, 10.475, 7.761], [10.288, 6.881, 9.073], [7.386, 8.302, 8.81], [1.816, 3.768, 9.217], [8.196, 9.099, 11.252], [5.408, 3.419, 7.365], [9.9, 5.67, 8.067], [2.326, 9.25, 11.884], [5.07, 9.09, 13.352], [10.489, 1.35, 7.349], [3.357, 1.663, 6.069], [1.016, 6.624, 11.746], [8.288, 2.269, 6.43], [10.199, 6.194, 12.627], [4.781, 5.697, 12.171], [2.21, 5.655, 12.217], [7.757, 7.898, 10.292], [9.252, 4.658, 5.579], [2.946, 2.609, 7.35], [0.332, 9.541, 5.918], [3.711, 8.778, 12.537], [2.288, 4.052, 7.679], [7.985, 3.82, 6.111], [8.599, 2.178, 9.065], [8.895, 1.908, 10.632], [4.647, 9.438, 7.15], [2.836, 10.379, 9.182], [0.233, 6.815, 5.896], [1.908, 10.267, 7.868], [6.268, 4.406, 8.354], [8.918, 1.454, 7.668], [4.84, 5.424, 5.747], [3.541, 4.694, 12.231], [10.433, 8.205, 8.145], [1.232, 8.132, 12.27], [6.492, 4.038, 9.914], [7.622, 9.087, 7.425], [9.03, 6.928, 10.121], [4.16, 0.255, 6.297], [5.475, 5.844, 8.321], [0.74, 1.325, 12.221], [4.175, 7.852, 6.903], [10.364, 5.351, 6.535], [8.543, 8.26, 6.372], [1.026, 4.237, 6.677], [6.1, 6.575, 12.297], [7.359, 5.542, 12.444], [4.233, 2.712, 5.153], [7.666, 1.102, 11.291], [5.255, 3.833, 5.768], [4.102, 5.523, 15.948], [6.128, 1.413, 23.899], [8.774, 4.4, 18.687], [6.131, 4.913, 23.909], [0.877, 1.411, 23.9], [8.421, 3.911, 16.676], [2.172, 10.154, 23.531], [5.323, 3.468, 17.929], [6.02, 6.573, 19.941], [8.898, 3.161, 22.14], [2.249, 3.366, 16.282], [-0.102, 3.159, 18.336], [7.795, 2.594, 19.056], [8.569, 8.413, 23.952], [6.176, 6.66, 21.948], [1.87, 1.635, 17.096], [4.838, 4.918, 20.315], [6.173, 10.163, 21.942], [0.59, 6.607, 19.433], [-0.037, 1.449, 20.309], [2.626, 9.952, 19.383], [5.862, 9.943, 18.261], [6.177, 3.169, 21.946], [1.934, 5.183, 19.432], [2.504, 4.816, 15.134], [0.925, 6.657, 21.948], [2.175, 3.157, 23.533], [6.129, 8.414, 23.901], [9.144, 1.412, 18.019], [0.115, 4.414, 14.74], [7.424, 10.16, 23.526], [3.645, 10.156, 22.14], [-0.489, 1.411, 22.426], [7.425, 3.159, 23.53], [7.423, 7.785, 19.284], [7.425, 6.66, 23.533], [2.173, 6.655, 23.535], [-0.49, 8.41, 22.427], [3.318, 8.407, 23.958], [4.525, 10.125, 19.697], [3.323, 4.905, 23.96], [8.096, 8.62, 16.814], [4.759, 8.407, 22.43], [-0.05, 8.354, 20.277], [3.647, 6.657, 22.147], [5.727, 4.558, 16.447], [0.876, 8.407, 23.903], [-0.486, 4.91, 22.43], [6.81, 6.074, 17.238], [0.703, 10.145, 19.758], [8.569, 1.407, 23.951], [8.896, 10.161, 22.134], [3.149, 10.885, 16.251], [3.317, 1.402, 23.953], [0.927, 3.167, 21.946], [4.834, 8.242, 20.313], [2.442, 2.203, 18.871], [4.951, 1.496, 20.3], [5.954, 3.228, 19.776], [4.764, 4.909, 22.434], [1.202, 6.633, 15.181], [1.215, 3.368, 19.85], [8.663, 10.287, 19.086], [3.649, 3.16, 22.146], [0.923, 10.158, 21.944], [8.572, 4.908, 23.954], [4.758, 1.407, 22.428], [-0.466, 4.933, 20.24], [9.487, 10.681, 14.985], [0.88, 4.91, 23.908], [1.249, 7.73, 17.854], [8.897, 6.66, 22.144], [3.383, 3.953, 13.642], [1.39, 8.174, 16.195], [5.893, 7.666, 13.484], [6.924, 3.132, 13.923], [10.454, 1.358, 13.599], [5.936, 10.076, 12.422], [8.305, 2.953, 14.071], [7.468, 9.264, 18.361], [9.398, 3.278, 15.372], [8.732, 6.575, 15.14], [0.215, 9.184, 15.429], [0.455, 10.845, 17.857], [3.024, 8.552, 15.738], [9.516, 6.227, 17.952], [6.125, 3.399, 14.964], [8.89, 3.416, 11.261], [3.63, 9.791, 15.602], [-0.141, 1.949, 16.031], [-0.314, 6.096, 14.35], [7.268, 4.976, 19.833], [7.277, 4.044, 11.493], [6.391, 3.074, 12.649], [8.299, 6.905, 16.832]]}, "run_times": ["melt and quench of 2 cells with the learned potential PET-MAD, 64 runs (167 atoms): 2,628 to 5,734 s each on 4 vCPUs (AMD EPYC, Intel Xeon).", "r²SCAN relaxation, 127 runs (167 atoms): 89 to 947 s each on 16 vCPUs (AMD EPYC, Intel Xeon).", "HSE06 single point, 4 runs (167 atoms): 550 to 1,149 s each on 16 vCPUs (AMD EPYC, Intel Xeon)."]}